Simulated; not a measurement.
{"formula": "CdAlSbS", "space_group": "R3m", "property": "Seebeck coefficient against doping and temperature", "of": {"carriers": "electrons"}, "method": {"name": "Boltzmann equation at a constant relaxation time, on HSE06's bands with spin–orbit coupling, as our own script fitted them to its levels and r²SCAN's", "program": "The DFT code and BoltzTraP2 26.3.1", "known_error": "In our tests on 16 doped crystals with gaps under 1 eV in r²SCAN, it missed 66 measured coefficients by 20 μV/K in the median, and nine in ten by under 70."}, "notes": ["BoltzTraP2 interpolated the bands from 149 k-points that symmetry leaves distinct, and misses further points near the edges by about 1 meV.", "Each mass is that of one parabolic band with as many electrons and the same conductivity or Seebeck coefficient. Those are of the electrons alone, and count the undoped crystal's own among them.", "The values without an axis are for grains of all orientations side by side.", "While one sign of carrier conducts, the coefficient depends on how the relaxation time changes with energy, and not on its length. The second set of values has scattering in proportion to the density of states, which in doped crystals missed measurements by more, nearly always falling short, and sometimes had the wrong sign.", "The highest power factor is sought among the dopings of 10¹⁷ to 10²¹ per cm³ that give the coefficient the carriers' own sign, and leave the Fermi level within 0.5 eV of the gap.", "Doping only moves the Fermi level in the static crystal's bands, which is crude at 10²¹ per cm³. Phonon drag and polarons are left out, and whether the crystal can be so doped or so heated isn't calculated.", "The remaining notes are on the crystal's structure and ground state.", "Without spin–orbit coupling, a narrow gap in r²SCAN+rVV10 of a compound of Sb, Te, Hg or Tl can be too wide as well as too narrow.", "With spin–orbit coupling a gap in r²SCAN+rVV10 is usually too narrow, so it needn't be nearer the real one than the gap without."], "caution": "Some of these results are doubtful; see the notes after them.", "structure": {"cell": {"a": 4.267, "c": 20.548}, "sites": [["Cd", "3a", 0, 0, 0], ["Al", "3a", 0, 0, 0.4883], ["Sb", "3a", 0, 0, 0.8657], ["S", "3a", 0, 0, 0.3769]], "relaxed_in": "r²SCAN+rVV10", "starting_structure": "a calculated one, made by putting other elements into a structure from the Materials Project or the Crystallography Open Database and relaxing it with the learned potential PET-OMat"}, "values": {"net_doping_per_cm3": [1e+18, 1e+19, 1e+20, 1e+21], "seebeck_coefficient_microvolt_per_K": {"300 K": [-276, -109, -30, null], "600 K": [-368, -183, -59, null], "900 K": [-416, -234, -87, null]}, "seebeck_coefficient_with_scattering_by_density_of_states_microvolt_per_K": {"300 K": [-224, -71, -12, null], "600 K": [-312, -132, -25, null], "900 K": [-362, -176, -41, null]}, "seebeck_coefficient_by_axis_microvolt_per_K": {"a": {"300 K": [-275, -109, -31, null], "600 K": [-368, -184, -61, null], "900 K": [-411, -235, -89, null]}, "c": {"300 K": [-276, -109, -29, null], "600 K": [-368, -183, -58, null], "900 K": [-422, -233, -85, null]}}, "conductivity_over_relaxation_time_1e18_per_ohm_m_s": {"300 K": [0.15, 1.4, 11, null], "600 K": [0.14, 1.3, 11, null], "900 K": [0.13, 1.3, 10, null]}, "conductivity_over_relaxation_time_by_axis_1e18_per_ohm_m_s": {"a": {"300 K": [0.13, 1.2, 9.5, null], "600 K": [0.12, 1.1, 9.4, null], "900 K": [0.11, 1.1, 9.2, null]}, "c": {"300 K": [0.19, 1.8, 14, null], "600 K": [0.18, 1.7, 13, null], "900 K": [0.17, 1.6, 13, null]}}, "undoped_seebeck_coefficient_microvolt_per_K": {"600 K": -181, "900 K": -154}, "undoped_seebeck_coefficient_with_scattering_by_density_of_states_microvolt_per_K": {"600 K": -568, "900 K": -420}, "undoped_seebeck_coefficient_by_axis_microvolt_per_K": {"a": {"600 K": 49, "900 K": 14}, "c": {"600 K": -774, "900 K": -568}}, "undoped_conductivity_over_relaxation_time_1e18_per_ohm_m_s": {"600 K": 0.0008, "900 K": 0.022}, "undoped_conductivity_over_relaxation_time_by_axis_1e18_per_ohm_m_s": {"a": {"600 K": 0.00086, "900 K": 0.023}, "c": {"600 K": 0.00067, "900 K": 0.019}}, "undoped_carriers_of_each_sign_per_cm3": {"600 K": 3600000000000000.0, "900 K": 1.1e+17}, "fermi_level_above_the_conduction_band_bottom_eV": {"300 K": [-0.01, 0.08, 0.36, null], "600 K": [-0.09, 0.05, 0.35, null], "900 K": [-0.19, 0.01, 0.33, null]}, "conductivity_mass_in_electron_masses": {"300 K": [0.19, 0.2, 0.26, null], "600 K": [0.2, 0.21, 0.26, null], "900 K": [0.22, 0.23, 0.27, null]}, "seebeck_mass_in_electron_masses": {"300 K": [0.18, 0.19, 0.21, null], "600 K": [0.19, 0.19, 0.22, null], "900 K": [0.2, 0.2, 0.22, null]}, "highest_power_factor_over_relaxation_time_1e10_W_per_m_K2_s": {"300 K": 1.7, "600 K": 4.8, "900 K": 8.6}, "doping_at_that_power_factor_per_cm3": {"300 K": 7e+18, "600 K": 2e+19, "900 K": 4e+19}, "seebeck_coefficient_at_that_power_factor_microvolt_per_K": {"300 K": -132, "600 K": -132, "900 K": -134}, "gap_of_these_bands_eV": 0.83}, "ground_state": {"method": "r²SCAN+rVV10", "program": "dft", "energy_above_hull_meV_per_atom": 36, "magnetic_order": "none"}, "notes_on_the_results": {"notes": ["The bands are r²SCAN's, corrected by a fit to HSE06's own levels at 58 k-points. Near the edges the fit misses a point that is left out of it by about 1 meV, on average.", "The bands have a gap of 0.83 eV, against a gap of 0.49 eV in r²SCAN with spin–orbit coupling.", "Within 0.3 eV of their bottom, the conduction bands have minima at Γ (one valley).", "The undoped values hang on the gap, and the coefficient above all on the assumption that electrons and holes have the same relaxation time. At 600 K they hold only for a perfect crystal, since a real one's defects can outnumber so few carriers. At 300 K the gap is too wide for the sums to give them.", "A null Seebeck coefficient at one doping is where the Fermi level would lie over 0.5 eV beyond the gap, which wasn't calculated."]}, "run_times": {"this_property": ["r²SCAN single point, 2 runs (4 atoms): 5 s (108 k-points) and 8 s (392 k-points) on 4 vCPUs.", "r²SCAN single point with band energies, 4 runs (4 atoms, 242 k-points): from 4 s (bands at 12 k-points) to 12 s (bands at 150 k-points) on 4 vCPUs, summing to 28 s.", "r²SCAN+SOC single point with band energies, 5 runs (4 atoms, 196 k-points): from 15 s (bands at 3 k-points) to 23 s (bands at 52 k-points) on 4 vCPUs (AMD EPYC), summing to 96 s.", "r²SCAN+SOC single point with band energies (4 atoms, 196 k-points, bands at 60 k-points): 9 s on 16 vCPUs (AMD EPYC).", "Gaussian-process model of a hybrid's correction to the bands, 3 runs: 1 to 2 s each on 4 vCPUs, summing to 5 s.", "HSE06+SOC single point with band energies, 2 runs (4 atoms, 64 k-points, light settings): 60 s (bands at 28 k-points) and 68 s (bands at 20 k-points) on 16 vCPUs (AMD EPYC).", "BoltzTraP2, band interpolation and Boltzmann transport (4 atoms, 6 bands, 149 irreducible k-points): 18 s on 4 vCPUs (Intel Xeon).", "BoltzTraP2, band interpolation and search for valleys (4 atoms, 6 bands, 149 irreducible k-points): 20 s on 4 vCPUs (Intel Xeon).", "Together these used 49 vCPU-minutes."]}}